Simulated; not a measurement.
{"formula": "MgMn2(PO4)2", "space_group": "P-1", "property": "refractive index and optical absorption", "method": {"name": "r²SCAN+U by independent particles, moved to HSE06's gap, without excitons, local fields, phonons or spin–orbit coupling", "program": "dft", "known_error": "We have no test on magnets, and in our tests on 54 other crystals with direct gaps over 1.2 eV, it missed the refractive index measured below the gap by 3% on average."}, "notes": ["In a magnet one shift for all transitions is crude, and those within an ion's own shell, which colour many such crystals, are missing.", "The onsets share the error of HSE06's gap. We have no test on such salts of divalent manganese, and in our tests on ten ionic halides without moments, to which it gave 4 to 6 eV, HSE06 was 1.1 to 2.6 eV narrower than the measured band gap.", "The remaining notes are on the crystal's structure and ground state.", "In our tests on oxides of divalent Mn or Ni, the gap in r²SCAN with a U was mostly too narrow, by up to 1.8 eV.", "r²SCAN+U can choose the wrong magnetic order, or give one to a crystal that really has none."], "caution": "The crystal's structure or ground state is in some doubt; see the notes after the results.", "values": {"refractive_index_at_long_wavelengths": 1.65, "electronic_permittivity": 2.72, "refractive_index_at_589_nm": 1.66, "refractive_index_at_589_nm_by_polarisation": {"at 30° from a": 1.66, "at 17° from c": 1.66, "at 13° from b": 1.67}, "birefringence_at_long_wavelengths": 0.013, "birefringence_at_589_nm": 0.014, "abbe_number": 65, "onset_of_direct_absorption_at_1_per_μm_eV": 6.08, "onset_above_band_gap_eV": 1.12, "onset_of_direct_absorption_at_10_per_μm_eV": 7.24, "direct_absorption_at_589_nm_per_μm": 0, "efficiency_of_an_ideal_solar_cell_0.5_μm_thick_by_direct_absorption_percent": 0.0}, "structure": {"cell": {"a": 4.767, "b": 5.532, "c": 6.329, "alpha": 89.61, "beta": 83.91, "gamma": 71.16}, "sites": [["Mg", "1a", 0, 0, 0], ["Mn", "2i", 0.2734, 0.408, 0.2976], ["P", "2i", 0.3763, 0.2118, 0.7881], ["O", "2i", 0.1938, 0.2685, 0.0097], ["O", "2i", 0.2223, 0.4193, 0.6342], ["O", "2i", 0.3093, 0.7719, 0.1966], ["O", "2i", 0.3638, 0.9474, 0.7254]], "relaxed_in": "r²SCAN+U (U = 1.7 eV on Mn)", "starting_structure": "a calculated one from the Materials Project"}, "ground_state": {"method": "r²SCAN+U", "program": "dft", "energy_above_hull_meV_per_atom": 33, "magnetic_order": "antiferromagnetic"}, "notes_on_the_results": {"notes": ["Every transition is moved up by 1.06 eV, which makes the least direct gap 4.97 eV, as in HSE06. That is also its band gap, to within 0.02 eV.", "The transition across r²SCAN+U's least direct gap is forbidden or nearly so: its Kane energy 2|p|²/m is under 0.01 eV. The first transition at that point whose mean Kane energy is 1 eV or more lies 2.54 eV higher.", "Direct absorption that is under 1 per μm, but can still matter in a thick piece, begins at the least direct gap of 4.97 eV.", "Some polarisation reaches 1 per μm at 5.92 eV, and at 6.21 eV all of them do, a spread of 0.30 eV. The first polarisation lies at 5° from b and the last at 37° from c, 82° apart.", "The remaining notes are on the crystal's structure and ground state.", "Learned potentials relaxed some other structures of this formula and put them higher, and DFT didn't calculate them, so one may still be lower."]}, "run_times": {"this_property": ["HSE06 single point with band energies (26 atoms, 3×3×3 k-mesh, bands at 8 k-points, spin-polarised): 46 s on 16 vCPUs (AMD EPYC).", "r²SCAN+U single point with independent-particle optics (26 atoms, 120 k-points, 189 bands, k·p interpolation between the k-points, spin-polarised): 1.7 min on 16 vCPUs (AMD EPYC).", "r²SCAN+U single point with independent-particle optics (26 atoms, 120 k-points, 1 k-point for the optics, 63 empty bands, spin-polarised): 43 s on 16 vCPUs (AMD EPYC).", "Together these used 51 vCPU-minutes."]}}